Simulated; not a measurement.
{"formula": "In4GeSb2Te", "space_group": "I-42m", "property": "Seebeck coefficient against doping and temperature", "of": {"carriers": "holes"}, "method": {"name": "Boltzmann equation at a constant relaxation time, on r²SCAN's bands with spin–orbit coupling and without rVV10", "program": "The DFT code and BoltzTraP2 26.3.1", "known_error": "In our tests on six undoped semimetals at 300 K, it had the wrong sign in four, and missed the measured coefficients by 9 to 177 μV/K. In later tests with the DFT code on ScAs and WSi₂, whose bands overlap by over 1 eV, it had the right signs, and missed their small coefficients by up to 7 μV/K. In our tests on 18 doped crystals with gaps under 1 eV in r²SCAN, it missed 76 measured coefficients by 24 μV/K in the median, and nine in ten by under 100."}, "notes": ["BoltzTraP2 interpolated the bands from 151 k-points that symmetry leaves distinct, and misses further points near the edges by about 5 meV.", "The undoped values hang on the gap, and the coefficient above all on the assumption that electrons and holes have the same relaxation time.", "Each mass is that of one parabolic band with as many holes and the same conductivity or Seebeck coefficient. Those are of the holes alone, and count the undoped crystal's own among them.", "The values without an axis are for grains of all orientations side by side.", "While one sign of carrier conducts, the coefficient depends on how the relaxation time changes with energy, and not on its length. The second set of values has scattering in proportion to the density of states, which in doped crystals missed measurements by more, nearly always falling short, and sometimes had the wrong sign.", "Doping only moves the Fermi level in the static crystal's bands, which is crude at 10²¹ per cm³. Phonon drag and polarons are left out, and whether the crystal can be so doped or so heated isn't calculated.", "The remaining notes are on the crystal's structure and ground state.", "Without spin–orbit coupling, a narrow gap in r²SCAN+rVV10 of a compound of Sb, Te, Hg or Tl can be too wide as well as too narrow.", "With spin–orbit coupling a gap in r²SCAN+rVV10 is usually too narrow, so it needn't be nearer the real one than the gap without."], "caution": "Some of these results are doubtful; see the notes after them.", "values": {"net_doping_per_cm3": [1e+18, 1e+19, 1e+20, 1e+21], "seebeck_coefficient_microvolt_per_K": {"300 K": [50, 199, 83, 29], "600 K": [-39, 184, 151, 59], "900 K": [-57, 84, 198, 88]}, "seebeck_coefficient_with_scattering_by_density_of_states_microvolt_per_K": {"300 K": [-98, -196, 32, 0], "600 K": [-33, -104, -90, 7], "900 K": [-23, -55, -137, 10]}, "seebeck_coefficient_by_axis_microvolt_per_K": {"a": {"300 K": [38, 203, 84, 28], "600 K": [-42, 180, 151, 57], "900 K": [-60, 78, 197, 84]}, "c": {"300 K": [78, 192, 82, 31], "600 K": [-33, 193, 150, 64], "900 K": [-53, 95, 200, 94]}}, "conductivity_over_relaxation_time_1e18_per_ohm_m_s": {"300 K": [0.22, 0.74, 6.2, 48], "600 K": [0.76, 0.89, 6.0, 47], "900 K": [1.6, 1.4, 5.8, 46]}, "conductivity_over_relaxation_time_by_axis_1e18_per_ohm_m_s": {"a": {"300 K": [0.23, 0.72, 6.3, 48], "600 K": [0.79, 0.9, 6.1, 47], "900 K": [1.6, 1.5, 5.8, 45]}, "c": {"300 K": [0.21, 0.77, 6.1, 48], "600 K": [0.69, 0.87, 5.9, 48], "900 K": [1.5, 1.4, 5.7, 47]}}, "undoped_seebeck_coefficient_microvolt_per_K": {"300 K": -76, "600 K": -69, "900 K": -71}, "undoped_seebeck_coefficient_with_scattering_by_density_of_states_microvolt_per_K": {"300 K": -42, "600 K": -22, "900 K": -19}, "undoped_seebeck_coefficient_by_axis_microvolt_per_K": {"a": {"300 K": -80, "600 K": -70, "900 K": -73}, "c": {"300 K": -68, "600 K": -67, "900 K": -67}}, "undoped_conductivity_over_relaxation_time_1e18_per_ohm_m_s": {"300 K": 0.3, "600 K": 0.86, "900 K": 1.7}, "undoped_conductivity_over_relaxation_time_by_axis_1e18_per_ohm_m_s": {"a": {"300 K": 0.32, "600 K": 0.9, "900 K": 1.7}, "c": {"300 K": 0.26, "600 K": 0.77, "900 K": 1.5}}, "undoped_carriers_of_each_sign_per_cm3": {"300 K": 2.5e+17, "600 K": 1.3e+18, "900 K": 3.6e+18}, "fermi_level_below_the_valence_band_top_eV": {"300 K": [-0.04, 0.02, 0.14, 0.46], "600 K": [-0.13, -0.04, 0.12, 0.45], "900 K": [-0.19, -0.11, 0.08, 0.43]}, "conductivity_mass_in_electron_masses": {"300 K": [0.36, 0.39, 0.45, 0.59], "600 K": [0.43, 0.44, 0.47, 0.6], "900 K": [0.47, 0.47, 0.5, 0.62]}, "seebeck_mass_in_electron_masses": {"300 K": [0.44, 0.5, 0.63, 0.96], "600 K": [0.58, 0.6, 0.67, 1.0], "900 K": [0.68, 0.68, 0.74, 1.0]}, "highest_power_factor_over_relaxation_time_1e10_W_per_m_K2_s": {"300 K": 4.4, "600 K": 17, "900 K": 35}, "doping_at_that_power_factor_per_cm3": {"300 K": 7e+19, "600 K": 1e+21, "900 K": 1e+21}, "seebeck_coefficient_at_that_power_factor_microvolt_per_K": {"300 K": 100, "600 K": 59, "900 K": 88}, "with_a_coefficient_of_at_least_100_microvolt_per_K": {"highest_power_factor_over_relaxation_time_1e10_W_per_m_K2_s": {"600 K": 15, "900 K": 34}, "doping_at_that_power_factor_per_cm3": {"600 K": 3e+20, "900 K": 7e+20}, "seebeck_coefficient_at_that_power_factor_microvolt_per_K": {"600 K": 101, "900 K": 101}}, "gap_of_these_bands_eV": 0.01}, "structure": {"cell": {"a": 6.442, "c": 12.903}, "sites": [["In", "8i", 0.2283, 0.2283, 0.1225], ["Ge", "2a", 0, 0, 0], ["Sb", "4d", 0, 0.5, 0.25], ["Te", "2b", 0, 0, 0.5]], "relaxed_in": "r²SCAN+rVV10", "starting_structure": "a calculated one from the Materials Project"}, "ground_state": {"method": "r²SCAN+rVV10", "program": "dft", "energy_above_hull_meV_per_atom": 6, "magnetic_order": "none"}, "notes_on_the_results": {"notes": ["The undoped crystal's own electrons and holes change the coefficient by 10 μV/K or more up to 10¹⁹ per cm³ at 300 K, up to 10¹⁹ at 600 K and up to 10¹⁹ at 900 K, and the second set's often at heavier doping and lower temperature too. Those values, of which some even have their sign reversed, hang on the gap, and on giving electrons and holes the same relaxation time. r²SCAN usually makes a gap too narrow. HSE06 gives these bands a gap of 0.22 eV.", "The bands have next to no gap or overlap, against a gap of 0.16 eV without spin–orbit coupling. A narrow gap or an overlap can change much with the method, and these results with it.", "Within 0.3 eV of their top, the valence bands have maxima at a point near k = (0, 0, 0.06) (2 valleys). Here k is in the reciprocal axes of the conventional cell. Valleys with a barrier of under 15 meV between them count as one.", "The highest power factor is sought among the dopings of 10¹⁷ to 10²¹ per cm³ that give the coefficient the carriers' own sign, and leave the Fermi level within 0.5 eV of the gap. At 600 and 900 K it is still rising at one of those limits. At 600 and 900 K its coefficient is under 100 μV/K in size, so the carriers' own conduction of heat would leave a poor thermoelectric."]}, "run_times": {"this_property": ["r²SCAN single point, 2 runs (8 atoms): 9 s (32 k-points) and 13 s (147 k-points) on 4 vCPUs (AMD EPYC).", "r²SCAN single point with band energies, 4 runs (8 atoms, 5×5×5 k-mesh): from 13 s (bands at 10 k-points) to 23 s (bands at 61 k-points) on 4 vCPUs (AMD EPYC), summing to 64 s.", "r²SCAN+SOC single point with band energies, 4 runs (8 atoms, 75 k-points): from 17 s (bands at 20 k-points) to 43 s (bands at 62 k-points) on 16 vCPUs (AMD EPYC), summing to 2.0 min.", "BoltzTraP2, band interpolation and Boltzmann transport (8 atoms, 10 bands, 151 irreducible k-points): 6 s on 4 vCPUs (AMD EPYC).", "BoltzTraP2, band interpolation and search for valleys (8 atoms, 10 bands, 151 irreducible k-points): 6 s on 4 vCPUs (AMD EPYC).", "Together these used 39 vCPU-minutes."]}}